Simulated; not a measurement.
{"formula": "SrMg2AuGa", "space_group": "I4mm", "property": "electric field gradients and quadrupole couplings", "method": {"name": "r²SCAN", "program": "dft", "known_error": "These runs use's own PAW data, which differ from the ground state's."}, "notes": ["The gradients are for atoms at rest. Vzz is the tensor's principal value of largest size. A coupling is the size of eQVzz/h, for the isotope's tabulated quadrupole moment Q (Stone, IAEA, INDC(NDS)-0833, 2021).", "Spin–orbit coupling is left out, which can move the gradients at and beside Au. In our tests it moved some heavy elements' by next to nothing, and Bi's in Bi₂Se₃ by over half."], "caution": "Some of these results are doubtful; see the notes after them.", "structure": {"cell": {"a": 4.468, "c": 11.962}, "sites": [["Sr", "2a", 0, 0, 0], ["Mg", "4b", 0, 0.5, 0.2496], ["Au", "2a", 0, 0, 0.6117], ["Ga", "2a", 0, 0, 0.3947]], "relaxed_in": "r²SCAN", "starting_structure": "a calculated one from the Open Quantum Materials Database"}, "values": {"sites": {"Sr": {"Vzz_1e21_V_per_m2": 4.31, "asymmetry": 0.0, "isotope": "87Sr", "quadrupole_coupling_size_MHz": 31.8, "highest_NQR_line_MHz": 5.29}, "Mg": {"Vzz_1e21_V_per_m2": 0.25, "asymmetry": 0.05, "isotope": "25Mg", "quadrupole_coupling_size_MHz": 1.18, "highest_NQR_line_MHz": 0.354}, "Au": {"Vzz_1e21_V_per_m2": -15.8, "asymmetry": 0.0, "Vzz_axis": "along c (towards a neighbouring Ga)", "isotope": "197Au", "quadrupole_coupling_size_MHz": 209, "highest_NQR_line_MHz": 105}, "Ga": {"Vzz_1e21_V_per_m2": -1.42, "asymmetry": 0.0, "isotope": "69Ga", "quadrupole_coupling_size_MHz": 5.88, "highest_NQR_line_MHz": 2.94}}}, "ground_state": {"method": "r²SCAN", "program": "dft", "energy_above_hull_meV_per_atom": 45, "magnetic_order": "none"}, "notes_on_the_results": {"notes": ["By Löwdin's projections in the DFT code, Au's d orbitals hold 9.74 electrons, and dxy + dx²−y² − (dxz + dyz)/2 − dz² is +0.04, with z along the axis of Vzz. These counts move charge from anions to cations, so they compare only between sites with like neighbours, and to about 0.03 electron. A positive imbalance makes Vzz more positive, but uneven p orbitals, which aren't counted, often outweigh it.", "The gradient at Au is less sure than the known error says. Those of linear gold(I) were 11 to 38% too small, and those of square-planar gold(III) up to 1.9 mm/s off, most of all where the measured one is near zero.", "At Sr, Mg and Ga, a coarser mesh of k-points may change the gradient by up to a quarter, or by 0.04 × 10²¹ V/m² where it is small."]}, "run_times": {"this_property": ["r²SCAN single point with electric field gradients (5 atoms, 3,888 k-points): 2.1 min on 4 vCPUs (Intel Xeon).", "r²SCAN single point with electric field gradients on a coarser k-mesh as a check (5 atoms, 1,600 k-points): 17 s on 4 vCPUs (Intel Xeon).", "r²SCAN single point (5 atoms, 864 k-points): 23 s on 4 vCPUs (AMD EPYC).", "Together these used 11 vCPU-minutes."]}}